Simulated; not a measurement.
{"formula": "YAsO4", "space_group": "I4_1/amd", "property": "Seebeck coefficient against doping and temperature", "of": {"carriers": "holes"}, "method": {"name": "Boltzmann equation at a constant relaxation time, on r²SCAN's bands with spin–orbit coupling", "program": "The DFT code and BoltzTraP2 26.3.1"}, "notes": ["BoltzTraP2 interpolated the bands from 120 k-points that symmetry leaves distinct, and misses further points near the edges by about 1 meV.", "Each mass is that of one parabolic band with as many holes and the same conductivity or Seebeck coefficient.", "The values without an axis are for grains of all orientations side by side.", "While one sign of carrier conducts, the coefficient depends on how the relaxation time changes with energy, and not on its length. The second set of values has scattering in proportion to the density of states, which in doped crystals missed measurements by more, nearly always falling short, and sometimes had the wrong sign.", "Doping only moves the Fermi level in the static crystal's bands, which is crude at 10²¹ per cm³. Phonon drag and polarons are left out, and whether the crystal can be so doped or so heated isn't calculated.", "The remaining notes are on the crystal's structure and ground state.", "The gap in r²SCAN is typically 20 to 30% too narrow, by our tests."], "caution": "Some of these results are doubtful; see the notes after them.", "structure": {"origin_choice": 2, "cell": {"a": 7.067, "c": 6.297}, "sites": [["Y", "4a", 0, 0.75, 0.125], ["As", "4b", 0, 0.25, 0.375], ["O", "16h", 0, 0.0686, 0.2008]], "relaxed_in": "r²SCAN", "starting_structure": "a calculated one from the Materials Project"}, "values": {"net_doping_per_cm3": [1e+18, 1e+19, 1e+20, 1e+21], "seebeck_coefficient_microvolt_per_K": {"300 K": [717, 520, 326, 166], "600 K": [832, 634, 436, 246], "900 K": [874, 676, 478, 281]}, "seebeck_coefficient_with_scattering_by_density_of_states_microvolt_per_K": {"300 K": [634, 436, 242, 86], "600 K": [750, 552, 356, 177], "900 K": [815, 617, 420, 230]}, "seebeck_coefficient_by_axis_microvolt_per_K": {"a": {"300 K": [706, 508, 315, 154], "600 K": [816, 618, 421, 231], "900 K": [861, 663, 465, 269]}, "c": {"300 K": [773, 575, 380, 209], "600 K": [878, 680, 481, 284], "900 K": [904, 705, 507, 307]}}, "conductivity_over_relaxation_time_1e18_per_ohm_m_s": {"300 K": [0.0087, 0.087, 0.87, 8.5], "600 K": [0.0082, 0.082, 0.82, 8.1], "900 K": [0.0075, 0.075, 0.75, 7.4]}, "conductivity_over_relaxation_time_by_axis_1e18_per_ohm_m_s": {"a": {"300 K": [0.011, 0.11, 1.1, 10], "600 K": [0.0092, 0.092, 0.92, 8.8], "900 K": [0.0078, 0.078, 0.78, 7.6]}, "c": {"300 K": [0.0043, 0.043, 0.45, 5.4], "600 K": [0.0063, 0.063, 0.64, 6.8], "900 K": [0.0069, 0.069, 0.69, 7.0]}}, "fermi_level_below_the_valence_band_top_eV": {"300 K": [-0.15, -0.09, -0.02, 0.06], "600 K": [-0.36, -0.24, -0.12, 0.01], "900 K": [-0.6, -0.42, -0.24, -0.05]}, "conductivity_mass_in_electron_masses": {"300 K": [3.2, 3.2, 3.3, 3.3], "600 K": [3.4, 3.4, 3.4, 3.5], "900 K": [3.8, 3.8, 3.8, 3.8]}, "seebeck_mass_in_electron_masses": {"300 K": [5.7, 5.7, 5.8, 7.1], "600 K": [6.9, 6.9, 6.9, 7.1], "900 K": [6.4, 6.4, 6.4, 6.3]}, "highest_power_factor_over_relaxation_time_1e10_W_per_m_K2_s": {"300 K": 23, "600 K": 49, "900 K": 58}, "doping_at_that_power_factor_per_cm3": {"300 K": 1e+21, "600 K": 1e+21, "900 K": 1e+21}, "seebeck_coefficient_at_that_power_factor_microvolt_per_K": {"300 K": 166, "600 K": 246, "900 K": 281}, "gap_of_these_bands_eV": 4.87}, "ground_state": {"method": "r²SCAN", "program": "dft", "energy_above_hull_meV_per_atom": 0, "magnetic_order": "none"}, "notes_on_the_results": {"notes": ["The bands have a gap of 4.87 eV, against a gap of 4.87 eV without spin–orbit coupling.", "Within 0.3 eV of their top, the valence bands have maxima at Γ (one valley), at a point near k = (0, 0, 0.38) (2 valleys, 0.11 eV lower) and at a point near k = (0, 0, 0.43) (2 valleys, 0.13 eV lower). Here k is in the reciprocal axes of the conventional cell. Valleys with a barrier of under 15 meV between them count as one.", "The highest power factor is sought among the dopings of 10¹⁷ to 10²¹ per cm³ that give the coefficient the carriers' own sign, and leave the Fermi level within 0.5 eV of the gap. At 300, 600 and 900 K it is still rising at one of those limits."], "on_the_method": {"known_error": "In our only tests with gaps over 1 eV in r²SCAN, on three oxides and TiCoSb, whose gaps reach 2.2 eV, it fell short of all 14 measured coefficients, typically by a third."}}, "run_times": {"this_property": ["r²SCAN+SOC single point with band energies, 3 runs (12 atoms, 4×4×4 k-mesh): from 7 s (bands at 36 k-points) to 13 s (bands at 96 k-points) on 16 vCPUs (AMD EPYC), summing to 27 s.", "BoltzTraP2, band interpolation and Boltzmann transport (12 atoms, 12 bands, 120 irreducible k-points): 8 s on 4 vCPUs (AMD EPYC).", "BoltzTraP2, band interpolation and search for valleys (12 atoms, 12 bands, 120 irreducible k-points): 2 s on 4 vCPUs (AMD EPYC).", "Together these used 7.9 vCPU-minutes."]}}